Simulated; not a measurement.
{"formula": "V2MoTe6", "space_group": "C2/m", "property": "electric field gradients and quadrupole couplings", "method": {"name": "r²SCAN+rVV10", "program": "dft", "known_error": "In our tests on 74 crystals, none a known magnet or with a U, 83 quadrupole couplings lay typically 10% from the measured ones, but small ones can be far off, and in four salts with nearly degenerate d orbitals Fe's Mössbauer splittings were mostly 1.6 to 3 times too large."}, "notes": ["The gradients are for atoms at rest. Vzz is the tensor's principal value of largest size. A coupling is the size of eQVzz/h, for the isotope's tabulated quadrupole moment Q (Stone, IAEA, INDC(NDS)-0833, 2021). A site's number counts its element's sites in the structure's order.", "Spin–orbit coupling is left out, which can move the gradients at and beside Te. In our tests it moved some heavy elements' by next to nothing, and Bi's in Bi₂Se₃ by over half.", "The gradients are those of the magnetic state, whose order, uneven filling of the orbitals or slight distortion can give a site a gradient or an asymmetry that the structure's symmetry forbids. Where it makes a site's atoms differ, the largest is given. An NQR line leaves out the hyperfine field of that order, which would split it.", "The remaining notes are on the crystal's structure and ground state.", "A non-collinear magnetic order, of which none was calculated, may be lower.", "r²SCAN+rVV10 can give a metal moments that are too large, or that the real one lacks, and can choose the wrong order."], "caution": "Some of these results are doubtful; see the notes after them.", "structure": {"cell": {"a": 14.607, "b": 3.665, "c": 9.171, "beta": 109.63}, "sites": [["V", "4i", 0.3556, 0, 0.6993], ["Mo", "2a", 0, 0, 0], ["Te", "4i", 0.0116, 0, 0.307], ["Te", "4i", 0.2931, 0, 0.3775], ["Te", "4i", 0.3546, 0, 0.9818]], "relaxed_in": "r²SCAN+rVV10", "starting_structure": "a calculated one from the Open Quantum Materials Database"}, "values": {"sites": {"V": {"Vzz_1e21_V_per_m2": -2.42, "asymmetry": 0.72, "Vzz_axis": "at 67° to its shortest bond (to Te)", "isotope": "51V", "quadrupole_coupling_size_MHz": 3.05, "highest_NQR_line_MHz": 0.617}, "Mo": {"Vzz_1e21_V_per_m2": 6.03, "asymmetry": 0.95, "isotope": "95Mo", "quadrupole_coupling_size_MHz": 3.21, "highest_NQR_line_MHz": 0.856}, "Te1": {"Vzz_1e21_V_per_m2": -15.3, "asymmetry": 0.84}, "Te2": {"Vzz_1e21_V_per_m2": -11.5, "asymmetry": 0.27}, "Te3": {"Vzz_1e21_V_per_m2": -19.1, "asymmetry": 0.3}}}, "ground_state": {"method": "r²SCAN+rVV10", "program": "dft", "energy_above_hull_meV_per_atom": 117, "magnetic_order": "antiferromagnetic"}, "notes_on_the_results": {"notes": ["By Löwdin's projections, V's d orbitals hold 3.92 electrons, and dxy + dx²−y² − (dxz + dyz)/2 − dz² is −0.13, with z along the axis of Vzz. These counts move charge from anions to cations, so they compare only between sites with like neighbours, and to about 0.03 electron. A positive imbalance makes Vzz more positive, but uneven p orbitals, which aren't counted, often outweigh it.", "At Mo, Te1, Te2 and Te3, a coarser mesh of k-points may change the gradient by up to a quarter, or by 0.04 × 10²¹ V/m² where it is small.", "Where the asymmetry is near 1, Vzz's sign and axis say little.", "The remaining notes are on the crystal's structure and ground state.", "In its magnetic order, a distortion strains the crystal by up to 0.9% and shifts atoms by up to 0.03 Å, which is averaged out in the structure that is given."]}, "run_times": {"this_property": ["r²SCAN+rVV10 single point with electric field gradients, 2 runs (18 atoms, spin-polarised): 2.1 min (245 k-points) and 5.3 min (486 k-points) on 16 vCPUs (AMD EPYC).", "r²SCAN+rVV10 single point (18 atoms, 240 k-points, spin-polarised): 2.9 min on 16 vCPUs (AMD EPYC).", "Together these used 2.8 vCPU-hours."]}}